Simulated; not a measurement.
{"formula": "Nb3Mn8Ir", "space_group": "P3m1", "property": "magnetic moments under pressure", "method": {"name": "r²SCAN, from cells of slightly less and more volume with the shape and atoms relaxed, at 0 K", "program": "dft", "known_error": "In our tests of r²SCAN on three strongly magnetic metals, the net moment's fall with pressure was within 12% of the measured one in two of them, but three times too small in YFe₂, and in 29 crystals whose d ln m/d ln V was 1 or more, another meta-GGA found no magnetic order in half, and typically differed by a factor of two in the rest."}, "notes": ["r²SCAN can give V, Cr or Mn moments that are too large, or that the real metal lacks, and may then make it far too soft. In one test, on ten metals in which a third or more of the atoms were of those elements and had at least 1 μB, three bulk moduli were 24 to 43% below the measured ones, and the rest within 18%.", "The values leave out spin–orbit coupling.", "The remaining notes are on the crystal's structure and ground state.", "A non-collinear magnetic order, of which none was calculated, may be lower.", "r²SCAN can give a metal moments that are too large, or that the real one lacks, and can choose the wrong order.", "r²SCAN's large moments on Mn made several metals' volumes over 5% too large in our tests."], "caution": "Some of these results are doubtful; see the notes after them.", "values": {"log_moment_slope_with_log_volume": 1.81, "hydrostatic_bulk_modulus_GPa": 101}, "structure": {"cell": {"a": 4.988, "c": 7.952}, "sites": [["Nb", "1a", 0, 0, 0], ["Nb", "1a", 0, 0, 0.3598], ["Nb", "1b", "1/3", "2/3", 0.5118], ["Mn", "1c", "2/3", "1/3", 0.434], ["Mn", "1c", "2/3", "1/3", 0.9346], ["Mn", "3d", 0.4941, 0.5059, 0.183], ["Mn", "3d", 0.839, 0.161, 0.6871], ["Ir", "1b", "1/3", "2/3", 0.8697]], "relaxed_in": "r²SCAN", "starting_structure": "a calculated one from the Alexandria database"}, "ground_state": {"method": "r²SCAN", "program": "dft", "energy_above_hull_meV_per_atom": 68, "magnetic_order": "antiferromagnetic"}, "notes_on_the_results": {"notes": ["With 2% less and more volume (steps of 0.02 in ln V), and the shape and atoms relaxed, in the same magnetic order, the pressure changes by +1.77 and −2.29 GPa, which is a bulk modulus of 101 GPa. Each 1% of volume changes a by 0.37% and c by 0.26%.", "The integral of the spin density's size, which is 2.25 μB per atom, changes by −4.16% when squeezed and by +3.06% when stretched, so d ln m/d ln V is 1.81.", "Its elastic constants give a hydrostatic bulk modulus of 108 GPa instead, so the modulus and any slopes are rough.", "The remaining notes are on the crystal's structure and ground state.", "In its magnetic order, a distortion strains the crystal by up to 1.2% and shifts atoms by up to 0.08 Å, which is averaged out in the structure that is given."]}, "run_times": {"this_property": ["r²SCAN relaxation in a fixed cell, 9 runs (24 atoms, 280 k-points, spin-polarised): from 2.9 min (4 steps) to 12 min (6 steps) on 16 vCPUs, summing to 56 min."]}}